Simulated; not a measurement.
{"formula": "NiFe2O4", "space_group": "Imma", "property": "the elastic constants, and the bulk, shear and Young's moduli", "method": {"name": "small strains, starting from the crystal as relaxed in PBEsol", "program": "our DFT code", "run_in": "PBEsol", "as_run": ["Our DFT code strained the relaxed crystal, in PBEsol."], "by_quantity": ["elastic constant C₁₁, elastic constant C₁₂, elastic constant C₁₃, elastic constant C₃₃, elastic constant C₄₄, elastic constant C₆₆: PBEsol; in the model cell's axes, which needn't be the real crystal's"], "in_general": "The cell is strained slightly along each independent direction, its atoms are relaxed, and the elastic constants are read from the stresses, in the ground state's own method and magnetic order. The moduli are Hill's means for a dense polycrystal at 0 K. They say how a perfect crystal gives at first, and nothing of when it yields or breaks. Our DFT code, VASP or ABINIT gives the forces and stresses, and our own scripts fit the constants to them. Outside our DFT code they also relax the atoms, and they correct VASP's stress for its cutoff.", "caveats": ["The ground state's runs didn't search the filling of the open d or f shell, so a state of lower energy, perhaps with a gap, may have been missed.", "The real crystal is a cubic inverse spinel, with Ni and Fe mixed on the octahedral sites. This is an ordered model of it, in Imma, whose a and b axes lie at 45° to the cube's."]}, "notes": ["Our DFT code strained the relaxed crystal, in PBEsol."], "structure": {"cell": {"a": 5.782, "b": 5.85, "c": 8.157}, "sites": [["Ni", "4a", 0, 0, 0], ["Fe", "4c", 0.25, 0.25, 0.25], ["Fe", "4e", 0, 0.25, 0.6245], ["O", "8h", 0, 0.0104, 0.2477], ["O", "8i", 0.239, 0.25, 0.0071]], "relaxed_in": "PBEsol", "starting_structure": "a calculated one from the Materials Project"}, "values": {"bulk_modulus_in_GPa": 190, "shear_modulus_in_GPa": 60, "Young's_modulus_in_GPa": 162}, "notes_on_the_results": {"notes": ["Elastic constants in GPa (atoms relaxed under strains of about 2%, x along a and y in the plane of a and b): C₁₁ = 268, C₁₂ = 136, C₁₃ = 145, C₂₂ = 291, C₂₃ = 166, C₃₃ = 260, C₄₄ = 63.0, C₅₅ = 61.7, C₆₆ = 51.8.", "A polycrystal, by Hill's mean: bulk modulus 190 GPa, shear modulus 59.7 GPa, Young's modulus 162 GPa, Poisson's ratio 0.36."]}, "run_times": {"this_calculation": ["Our DFT code, PBEsol relaxation in a fixed cell for the elastic constants, 7 runs (14 atoms, 12×12×12 k-mesh, spin-polarised): from 1.8 min (3 steps) to 7.9 min (6 steps) on 16 vCPUs, summing to 36 min."]}}